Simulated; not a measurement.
{"formula": "NaI3O8", "space_group": "P-4", "property": "infrared spectrum", "method": {"name": "r²SCAN, from the harmonic vibrations at Γ and the Born charges", "program": "dft", "known_error": "In our tests of r²SCAN on 200 measured infrared and Raman lines of 41 crystals, half of the frequencies were within 1.6% and nine in ten within 7%, soft ones worst, but no intensity was compared with a measurement."}, "notes": ["By symmetry, the optical modes are 16A, seen in Raman spectra alone; and 17B + 18E, seen in both Raman and infrared spectra.", "Only a few kinds of bond are examined in naming a mode's motion, so it may also stretch others.", "The lines are at their harmonic, transverse frequencies. Stability away from Γ wasn't calculated. Intensities are areas, averaged over directions and for a mole of the formula as it's written. A relative one has the largest as 100, and is null where symmetry forbids the line. Brackets give the direction of the field that is absorbed. Only the main shares of the kinetic energy are given.", "The values leave out spin–orbit coupling.", "The remaining notes are on the crystal's structure and ground state.", "The gap in r²SCAN is typically 20 to 30% too narrow, by our tests."], "values": {"infrared_active_lines": 35, "strongest_line_cm-1": 484, "its_intensity_km_per_mol": 1907, "total_intensity_km_per_mol": 8106, "highest_polar_longitudinal_frequency_cm-1": 833, "lines": [{"frequency_cm-1": 45, "symmetry": "E (⊥ c)", "relative_intensity": 3, "raman_active": true, "kinetic_energy": "I 59%, O 39%"}, {"frequency_cm-1": 56, "symmetry": "B (∥ c)", "relative_intensity": 0, "raman_active": true, "kinetic_energy": "I 62%, O 32%", "motion": "turns I₃O₈ groups"}, {"frequency_cm-1": 57, "symmetry": "A", "relative_intensity": null, "raman_active": true, "kinetic_energy": "I 52%, O 48%", "motion": "bends I₃O₈ groups"}, {"frequency_cm-1": 75, "symmetry": "E (⊥ c)", "relative_intensity": 0, "raman_active": true, "kinetic_energy": "I 52%, O 41%"}, {"frequency_cm-1": 88, "symmetry": "A", "relative_intensity": null, "raman_active": true, "kinetic_energy": "I 74%, O 26%", "motion": "bends I₃O₈ groups"}, {"frequency_cm-1": 89, "symmetry": "E (⊥ c)", "relative_intensity": 2, "raman_active": true, "kinetic_energy": "I 52%, O 38%"}, {"frequency_cm-1": 90, "symmetry": "B (∥ c)", "relative_intensity": 0, "raman_active": true, "kinetic_energy": "O 36%, I 36%, Na 28%", "motion": "bends I₃O₈ groups"}, {"frequency_cm-1": 104, "symmetry": "A", "relative_intensity": null, "raman_active": true, "kinetic_energy": "I 82%, O 18%", "motion": "shifts I₃O₈ groups"}, {"frequency_cm-1": 116, "symmetry": "E (⊥ c)", "relative_intensity": 11, "raman_active": true, "kinetic_energy": "O 53%, I 33%"}, {"frequency_cm-1": 125, "symmetry": "B (∥ c)", "relative_intensity": 3, "raman_active": true, "kinetic_energy": "Na 48%, O 27%, I 25%"}, {"frequency_cm-1": 131, "symmetry": "A", "relative_intensity": null, "raman_active": true, "kinetic_energy": "I 59%, O 41%", "motion": "bends I₃O₈ groups"}, {"frequency_cm-1": 131, "symmetry": "B (∥ c)", "relative_intensity": 0, "raman_active": true, "kinetic_energy": "Na 45%, O 39%, I 15%"}, {"frequency_cm-1": 143, "symmetry": "E (⊥ c)", "relative_intensity": 0, "raman_active": true, "kinetic_energy": "O 50%, I 40%", "motion": "bends I₃O₈ groups"}, {"frequency_cm-1": 144, "symmetry": "B (∥ c)", "relative_intensity": 0, "raman_active": true, "kinetic_energy": "O 59%, I 37%", "motion": "bends I₃O₈ groups"}, {"frequency_cm-1": 161, "symmetry": "E (⊥ c)", "relative_intensity": 0, "raman_active": true, "kinetic_energy": "O 48%, I 37%, Na 15%", "motion": "bends I₃O₈ groups"}, {"frequency_cm-1": 179, "symmetry": "A", "relative_intensity": null, "raman_active": true, "kinetic_energy": "O 78%, I 22%", "motion": "bends I₃O₈ groups"}, {"frequency_cm-1": 180, "symmetry": "E (⊥ c)", "relative_intensity": 8, "raman_active": true, "kinetic_energy": "Na 60%, O 26%"}, {"frequency_cm-1": 181, "symmetry": "B (∥ c)", "relative_intensity": 3, "raman_active": true, "kinetic_energy": "Na 56%, O 34%"}, {"frequency_cm-1": 190, "symmetry": "E (⊥ c)", "relative_intensity": 13, "raman_active": true, "kinetic_energy": "O 43%, Na 42%, I 16%"}, {"frequency_cm-1": 191, "symmetry": "A", "relative_intensity": null, "raman_active": true, "kinetic_energy": "O 74%, I 26%", "motion": "bends I₃O₈ groups"}, {"frequency_cm-1": 200, "symmetry": "B (∥ c)", "relative_intensity": 0, "raman_active": true, "kinetic_energy": "O 57%, I 42%", "motion": "bends I₃O₈ groups"}, {"frequency_cm-1": 211, "symmetry": "E (⊥ c)", "relative_intensity": 12, "raman_active": true, "kinetic_energy": "O 62%, Na 25%", "motion": "bends I₃O₈ groups"}, {"frequency_cm-1": 235, "symmetry": "E (⊥ c)", "relative_intensity": 50, "raman_active": true, "kinetic_energy": "O 75%, I 18%", "motion": "bends I₃O₈ groups"}, {"frequency_cm-1": 253, "symmetry": "A", "relative_intensity": null, "raman_active": true, "kinetic_energy": "O 86%", "motion": "bends I₃O₈ groups"}, {"frequency_cm-1": 257, "symmetry": "B (∥ c)", "relative_intensity": 6, "raman_active": true, "kinetic_energy": "O 90%", "motion": "bends I₃O₈ groups"}, {"frequency_cm-1": 272, "symmetry": "B (∥ c)", "relative_intensity": 1, "raman_active": true, "kinetic_energy": "O 91%", "motion": "bends I₃O₈ groups"}, {"frequency_cm-1": 274, "symmetry": "A", "relative_intensity": null, "raman_active": true, "kinetic_energy": "O 86%", "motion": "bends I₃O₈ groups"}, {"frequency_cm-1": 282, "symmetry": "A", "relative_intensity": null, "raman_active": true, "kinetic_energy": "O 94%", "motion": "bends I₃O₈ groups"}, {"frequency_cm-1": 317, "symmetry": "E (⊥ c)", "relative_intensity": 9, "raman_active": true, "kinetic_energy": "O 88%", "motion": "bends I₃O₈ groups"}, {"frequency_cm-1": 324, "symmetry": "B (∥ c)", "relative_intensity": 3, "raman_active": true, "kinetic_energy": "O 71%, I 29%", "motion": "bends I₃O₈ groups"}, {"frequency_cm-1": 344, "symmetry": "E (⊥ c)", "relative_intensity": 10, "raman_active": true, "kinetic_energy": "O 87%", "motion": "bends I₃O₈ groups"}, {"frequency_cm-1": 352, "symmetry": "B (∥ c)", "relative_intensity": 5, "raman_active": true, "kinetic_energy": "O 85%", "motion": "bends I₃O₈ groups"}, {"frequency_cm-1": 353, "symmetry": "A", "relative_intensity": null, "raman_active": true, "kinetic_energy": "O 91%", "motion": "bends I₃O₈ groups"}, {"frequency_cm-1": 369, "symmetry": "B (∥ c)", "relative_intensity": 7, "raman_active": true, "kinetic_energy": "O 95%", "motion": "bends I₃O₈ groups"}, {"frequency_cm-1": 377, "symmetry": "A", "relative_intensity": null, "raman_active": true, "kinetic_energy": "O 96%", "motion": "bends I₃O₈ groups"}, {"frequency_cm-1": 379, "symmetry": "E (⊥ c)", "relative_intensity": 24, "raman_active": true, "kinetic_energy": "O 74%, I 26%", "motion": "bends I₃O₈ groups"}, {"frequency_cm-1": 484, "symmetry": "E (⊥ c)", "relative_intensity": 100, "raman_active": true, "kinetic_energy": "O 96%", "motion": "stretches I–O antisymmetrically"}, {"frequency_cm-1": 497, "symmetry": "B (∥ c)", "relative_intensity": 8, "raman_active": true, "kinetic_energy": "O 95%", "motion": "stretches I–O symmetrically"}, {"frequency_cm-1": 518, "symmetry": "A", "relative_intensity": null, "raman_active": true, "kinetic_energy": "O 96%", "motion": "stretches I–O"}, {"frequency_cm-1": 531, "symmetry": "E (⊥ c)", "relative_intensity": 14, "raman_active": true, "kinetic_energy": "O 90%", "motion": "stretches I–O"}, {"frequency_cm-1": 579, "symmetry": "A", "relative_intensity": null, "raman_active": true, "kinetic_energy": "O 96%", "motion": "stretches I–O"}, {"frequency_cm-1": 629, "symmetry": "B (∥ c)", "relative_intensity": 6, "raman_active": true, "kinetic_energy": "O 94%", "motion": "stretches I–O"}, {"frequency_cm-1": 724, "symmetry": "E (⊥ c)", "relative_intensity": 13, "raman_active": true, "kinetic_energy": "O 87%", "motion": "stretches I–O antisymmetrically"}, {"frequency_cm-1": 737, "symmetry": "B (∥ c)", "relative_intensity": 32, "raman_active": true, "kinetic_energy": "O 92%", "motion": "stretches I–O symmetrically"}, {"frequency_cm-1": 743, "symmetry": "A", "relative_intensity": null, "raman_active": true, "kinetic_energy": "O 92%", "motion": "stretches I–O symmetrically"}, {"frequency_cm-1": 780, "symmetry": "B (∥ c)", "relative_intensity": 3, "raman_active": true, "kinetic_energy": "O 88%", "motion": "stretches I–O antisymmetrically"}, {"frequency_cm-1": 781, "symmetry": "E (⊥ c)", "relative_intensity": 74, "raman_active": true, "kinetic_energy": "O 89%", "motion": "stretches I–O"}, {"frequency_cm-1": 790, "symmetry": "A", "relative_intensity": null, "raman_active": true, "kinetic_energy": "O 91%", "motion": "stretches I–O"}, {"frequency_cm-1": 822, "symmetry": "A", "relative_intensity": null, "raman_active": true, "kinetic_energy": "O 87%", "motion": "stretches I–O antisymmetrically"}, {"frequency_cm-1": 823, "symmetry": "E (⊥ c)", "relative_intensity": 2, "raman_active": true, "kinetic_energy": "O 90%", "motion": "stretches I–O"}, {"frequency_cm-1": 828, "symmetry": "B (∥ c)", "relative_intensity": 0, "raman_active": true, "kinetic_energy": "O 91%", "motion": "stretches I–O symmetrically"}]}, "structure": {"cell": {"a": 8.15, "c": 5.766}, "sites": [["Na", "1a", 0, 0, 0], ["Na", "1c", 0.5, 0.5, 0], ["I", "2g", 0, 0.5, 0.1059], ["I", "4h", 0.23, 0.2482, 0.613], ["O", "4h", 0.0133, 0.2257, 0.6583], ["O", "4h", 0.0891, 0.7343, 0.1412], ["O", "4h", 0.1675, 0.4472, 0.3017], ["O", "4h", 0.2682, 0.4272, 0.7873]], "relaxed_in": "r²SCAN", "starting_structure": "a calculated one from the Materials Project"}, "ground_state": {"method": "r²SCAN", "program": "dft", "energy_above_hull_meV_per_atom": 0, "magnetic_order": "none"}, "notes_on_the_results": {"notes": ["The Born charges, as means over directions and each element's atoms, are 1.22 for Na, 4.28 for I and −1.76 for O. A line's dipole needn't follow from the mean Born charges, since their principal values run from 2.28 to 6.29 for I and from −4.19 to −0.69 for O."]}, "run_times": {"this_property": ["r²SCAN DFPT Γ-point phonons, permittivity and Born charges with their ground state (24 atoms, 24 k-points, 96-point k-mesh for the field's response in a reduced basis): 22 min on 16 vCPUs (Intel Xeon)."]}}